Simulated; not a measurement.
{"formula": "LaMg2Zn", "space_group": "Cmcm", "property": "relaxed structure and formation energy", "method": {"name": "r²SCAN", "program": "dft", "known_error": "On alloys and other crystals with few anions or none in our tests, it missed measured formation enthalpies by 0.05 eV per atom and volumes by 1.5% on average. Its competing phases and elements may have used any of our builds. Put on one zero, their energies agreed within 0.13 meV per atom in nine of ten, but about one magnetic run in fifty ended in another state."}, "notes": ["A learned potential took the relaxation's first steps, and DFT finished it. No distortion of lower symmetry was looked for, except any that an order of spins or orbitals brings, so the crystal may be unstable against one.", "The hull is built from a list of measured and predicted phases of these elements, in the same method. Most of those were relaxed by a learned potential and then loosely by DFT, which in a few left the potential's cell as it was.", "The states at the Fermi level are averaged over about 0.1 eV.", "The formation energy is relative to double hcp La, hcp Mg and hcp Zn."], "caution": "Some of these results are doubtful; see the notes after them.", "values": {"formation_energy_eV_per_atom": -0.209, "energy_above_hull_meV_per_atom": 37, "cohesive_energy_eV_per_atom": 2.42, "band_gap_eV": 0.0, "states_at_fermi_level_per_eV_per_atom": 0.69, "unenhanced_sommerfeld_coefficient_mJ_per_K2_per_mol_of_atoms": 1.64, "density_g_per_cm3": 4.24, "volume_Å3_per_atom": 24.74, "magnetic_order": "none", "dimensions_of_bonding": 3, "is_polar": false, "nearest_neighbours_Å": {"Mg–Zn": 2.77, "La–Zn": 3.13}, "neighbours": {"La": "3 Zn (1 at 3.13 and 2 at 3.26 Å) and 10 Mg (4 at 3.46, 2 at 3.49 and 4 at 3.60 Å)", "Mg": "3 Zn (1 at 2.77 and 2 at 2.91 Å), 4 Mg (1 at 3.05, 1 at 3.29 and 2 at 3.35 Å) and 5 La (2 at 3.46, 1 at 3.49 and 2 at 3.60 Å)", "Zn": "6 Mg (2 at 2.77 and 4 at 2.91 Å) and 3 La (1 at 3.13 and 2 at 3.26 Å)"}, "lowest_mixture_of_other_formulas": [{"formula": "LaMg3", "space_group": "Fm-3m", "share_of_atoms": 0.5, "formation_energy_eV_per_atom": -0.152, "structure_is_from": "the Materials Project"}, {"formula": "LaMgZn2", "space_group": "Fm-3m", "share_of_atoms": 0.5, "formation_energy_eV_per_atom": -0.341, "structure_is_from": "the Materials Project"}], "energy_above_that_mixture_meV_per_atom": 37}, "structure": {"cell": {"a": 4.66, "b": 10.826, "c": 7.846}, "sites": [["La", "4c", 0, 0.0638, 0.25], ["Mg", "8f", 0, 0.3533, 0.0558], ["Zn", "4c", 0, 0.7745, 0.25]], "relaxed_in": "r²SCAN", "before_relaxation": {"source": "a calculated one from the Alexandria database", "space_group": "Cmcm", "cell": {"a": 4.647, "b": 10.871, "c": 7.875}, "sites": [["La", "4c", 0, 0.0657, 0.25], ["Mg", "8f", 0, 0.3564, 0.0561], ["Zn", "4c", 0, 0.7749, 0.25]]}}, "notes_on_the_results": {"notes": ["Another structure of this formula, one from Alexandria in space group F-43m, lies 5 meV per atom below the crystal. That structure has a formation energy of −0.215 eV per atom and 23.8 Å³ per atom, and is listed with 4 atoms in its primitive cell. On its own mesh of k-points, that structure's gap is zero in r²SCAN.", "No lower state came from starting with parallel or opposed spins."]}, "run_times": {"relaxation_and_ground_state": ["The learned potential PET-MAD, first guess at the structure, which DFT may not use (8 atoms): 12 s on 4 vCPUs (Intel Xeon).", "r²SCAN single point, 7 runs (8 atoms): from 12 s (192 k-points, light settings) to 32 s (75 k-points, spin-polarised) on 4 vCPUs, summing to 2.6 min.", "r²SCAN single point, 4 runs (16 atoms, 96 k-points, spin-polarised, light settings): 8 to 14 s each on 16 vCPUs (AMD EPYC), summing to 49 s.", "r²SCAN relaxation (8 atoms, 240 k-points, 5 steps): 10 s on 16 vCPUs (AMD EPYC).", "r²SCAN single point with band energies (8 atoms, 240 k-points, bands at 217 k-points): 7 s on 16 vCPUs (AMD EPYC).", "Together these used 29 vCPU-minutes."]}}